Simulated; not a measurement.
{"step": "SiHCl* → SiH* + Cl*", "face": "δ-Ni₂Si(100)", "about": "Part of a network of reactions for the thermal atomic layer deposition of Ni2Si on itself. The slab was cut from the crystal at rev-vdW-DF2's lattice (a = 5.016, b = 3.715, c = 7.040 Å), and is 6.9 Å thick, with its lowest 44% of atoms held and Ni outermost. In rev-vdW-DF2 it had the lowest surface energy, by only 1 to 3%, of 57 endings of 9 low-index faces that aren't polar, each in its smallest cell, at chemical potentials midway between those of the film's equilibria with its two neighbouring solids. In rev-vdW-DF2's tests of this slab with Cl, CO and an adatom, a finer k-mesh than the energies' moved an energy of adsorption by up to 0.007 eV (0.5%), a wider cell (where the site was the same) by 0.009 eV (0.7%), and more held layers by 0.07 eV (5.0%), where the percentages are of those energies' mean size. The film is taken to be this form of the crystal, though it may grow in another, or be amorphous.", "method": "Plane-wave PAW DFT in our DFT code. rev-vdW-DF2 made the structures and vibrations, from starts that learned potentials proposed, and r²SCAN+rVV10, optB88-vdW and RPBE are single points on those structures. optB88-vdW is close kin to rev-vdW-DF2, so their agreement shows little, and RPBE has no dispersion, so it binds large fragments too weakly. A star marks what is adsorbed. Each fragment is alone in its cell on a clean face, where a film that grows is crowded and rough. Energies are electronic, with no zero-point energy unless they say so. The slab is Ni48Si24, with its lowest 32 atoms held, in a cell of 1.05 nm² by 22.5 Å, with a dipole correction. Its k-mesh is 2×2 shifted for structures and 3×3 for energies, which are extrapolated from a Gaussian smearing of 0.2 eV. Each energy had a search for lower electronic states. rev-vdW-DF2's also tested for a magnet, and the other methods have spin only where it found one. Wavenumbers are with the slab held still, so by the reduced mass the stretch of a bond to one of its atoms is too low, by up to about half where that atom is much the lighter. Reactants and products are each at their lowest found, and apart, from runs that aren't among those timed here. Atoms count as bonded within 1.22 times the sum of their covalent radii plus 0.1 Å, and hollows of different stacking aren't told apart.", "search": "The learned potential PET-MAD began 18 scans and 40 guesses with the bonds half made, and refined the lowest, which it also tried at 24 other places. Another learned potential climbed from 32 copies of the lowest tops. DFT tried 2 of the lowest paths, and a lower one may exist. Moves between sites and conformers are taken to be faster than the step. One calculator jumped between all these structures, which is the likely cause of any warning on its trajectory's energy.", "known_errors": ["Against 15 barriers of small molecules on Ru, Rh, Ir and NiAl, derived from measurements (three are those of functionals that match molecular beams, one of them RPBE), the mean absolute error was 0.41 eV (46% of the mean size) in rev-vdW-DF2, 0.50 (55%) in r²SCAN+rVV10, 0.35 (39%) in optB88-vdW and 0.16 (18%) in RPBE. On average rev-vdW-DF2 put the 7 from the gas 0.56 eV (77%) too low, the 5 splittings on the surface 0.29 eV (31%) too low and the 3 recombinations 0.28 eV (22%) too high. In rev-vdW-DF2, 29 differences between them of over 0.2 eV (0.87 on average) were 58% off, and 86% had the right sign. So rev-vdW-DF2 missed our pass mark (0.2 eV and 25%, with differences under 50% off and 85% right in sign). RPBE met it. Trends between faces are barely tested. No measured case had a halogen, a precursor or a large ligand, or was on Mo or a silicide.", "A random 162 steps were searched again on PET-MAD alone, about three times as hard and from another seed. In rev-vdW-DF2 its top was over 0.1 eV lower (about 14% of a typical barrier) in 24, and that much higher in 11. Only 10 of the lower ones were converged saddles that lead to the products, and those were at most 0.5 eV lower.", "As a test of the program alone, VASP made r²SCAN+rVV10 single points on the same structures for 1099 steps of smaller fragments without spin. Its barriers differed from our DFT code's by a mean 0.004 eV (0.6% of their mean size), and by at most 0.03."], "outcome": "The top is a saddle that was converged on DFT's forces, with a negative curvature along its mode. DFT relaxations from its two sides gave the structures before and after it. Those could stop at 0.05 eV/Å, so either may be a shelf and no true minimum.", "top_above_the_reactants_eV": {"rev-vdW-DF2": 0.24, "r²SCAN+rVV10": 0.27, "optB88-vdW": 0.24, "RPBE": 0.37, "range": "0.13 eV, 46% of their mean size (0.03 eV without RPBE)"}, "reaction_energy_eV": {"rev-vdW-DF2": -0.07, "r²SCAN+rVV10": -0.12, "optB88-vdW": -0.07, "RPBE": -0.03, "range": "0.09 eV, of values near zero (0.05 eV without RPBE)", "signs": "too near zero to tell"}, "rates": {"about": "By transition-state theory, at kT/h over the highest in free energy of the top and the two sides, with no tunnelling, diffusion or count of equivalent paths. Where two fragments meet, a constant is per site, and is to be multiplied by both coverages. The adsorbate's atoms vibrate harmonically on a rigid slab, with imaginary modes and those under 50 cm⁻¹ raised to that, which understates the entropy of what is loosely bound.", "°C": [200, 300, 400], "forward": {"rev-vdW-DF2_zero_point_change_to_the_top_eV": -0.02, "rev-vdW-DF2_prefactor_over_the_top_at_300_°C_per_s": "2.7e+12", "log10_rate_constant_per_s": {"rev-vdW-DF2": [10.0, 10.4, 10.8], "r²SCAN+rVV10": [9.6, 10.2, 10.5], "optB88-vdW": [10.0, 10.4, 10.8], "RPBE": [8.6, 9.3, 9.8], "range": [1.4, 1.1, 1.0], "range_without_RPBE": [0.4, 0.2, 0.3]}}, "backward": {"rev-vdW-DF2_zero_point_change_to_the_top_eV": -0.02, "rev-vdW-DF2_prefactor_over_the_top_at_300_°C_per_s": "5.6e+12", "log10_rate_constant_per_s": {"rev-vdW-DF2": [9.6, 10.2, 10.6], "r²SCAN+rVV10": [8.7, 9.4, 10.0], "optB88-vdW": [9.6, 10.2, 10.6], "RPBE": [8.7, 9.4, 10.0], "range": [0.9, 0.8, 0.6], "range_without_RPBE": [0.9, 0.8, 0.6]}}}, "in_rev-vdW-DF2": {"apart": {"SiHCl*": "Si to 3 Ni and 1 Si; H to 1 Ni", "Cl*": "Cl to 2 Ni", "SiH*": "Si to 4 Ni and 3 Si"}, "along_the_path": {"before": {"eV_against_the_top_on_the_structures_mesh": -0.04, "parting_Si1–Cl3_Å": 2.36, "bonded": "Si to 2 Ni and 1 Si; Cl to 2 Ni"}, "top": {"eV_against_the_top_on_the_structures_mesh": 0.0, "parting_Si1–Cl3_Å": 2.79, "bonded": "Si to 3 Ni and 1 Si; Cl to 2 Ni"}, "after": {"eV_against_the_top_on_the_structures_mesh": -0.24, "parting_Si1–Cl3_Å": 4.15, "bonded": "Si to 4 Ni and 3 Si; Cl to 2 Ni"}}, "at_the_top": {"bonds_to_the_slab_Å": {"Si1–Ni(s)": [2.23, 2.23, 2.8], "Si1–Si(s)": [2.48], "Cl3–Ni(s)": [2.35, 2.35]}, "own_bonds_Å": {"Si1–H2": 1.5}, "bader_charge_e": 0.02, "bader_charges_e": {"Si1": 1.14, "H2": -0.58, "Cl3": -0.53}, "work_function_eV": {"clean": 4.95, "with_it": 5.07}, "d_band_centre_of_the_bonded_atoms_when_clean_eV": -1.52, "largest_move_of_a_slab_atom_Å": 0.66, "wavenumbers_cm-1": "82i 70 136 209 280 305 487 501 2082", "structure_Å": "Si1 0.00 0.00 0.71; H2 0.40 0.42 2.09; Cl3 -1.77 -1.87 1.77; Ni(s) 0.65 0.68 -1.93; Si(s) -1.02 -1.08 -1.28; Ni(s) -1.41 1.13 -0.59; Ni(s) 1.20 -1.35 -0.59; Ni(s) -0.68 -3.06 0.06; Ni(s) -3.02 -0.84 0.06"}}, "run_times": ["a search for a fragment's poses with the learned potential PET-MAD (75 atoms): 190 s on 16 vCPUs (AMD EPYC).", "a search for a step's saddles with the learned potential PET-MAD (75 atoms): 370 s on 16 vCPUs (AMD EPYC).", "rev-vdW-DF2 search for a saddle and its ends in our DFT code, with the learned potential PET-MAD choosing the steps (75 atoms): 583 s on 16 vCPUs (AMD EPYC).", "rev-vdW-DF2 relaxation of a slab in our DFT code (72 atoms): 23 s on 16 vCPUs (AMD EPYC).", "rev-vdW-DF2 single point on a slab in our DFT code, with a search for lower electronic states, 3 runs (72 to 75 atoms): 21 to 242 s each on 16 vCPUs (AMD EPYC).", "r²SCAN+rVV10 single point on a slab in our DFT code, with a search for lower electronic states, 2 runs (72 to 75 atoms): 89 to 170 s each on 16 vCPUs (AMD EPYC, Intel Xeon).", "optB88-vdW single point on a slab in our DFT code, with a search for lower electronic states, 2 runs (72 to 75 atoms): 32 to 51 s each on 16 vCPUs (AMD EPYC).", "RPBE single point on a slab in our DFT code, with a search for lower electronic states, 2 runs (72 to 75 atoms): 26 to 32 s each on 16 vCPUs (AMD EPYC).", "searches for saddles and their ends with a learned potential, and not DFT (75 atoms): 19 s on one shared H100.", "rev-vdW-DF2 force constants of an adsorbate by finite differences in our DFT code (75 atoms): 314 s on 16 vCPUs (Intel Xeon)."]}